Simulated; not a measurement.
{"formula": "Ta5MnRu4", "space_group": "P4/mmm", "property": "altermagnetism and spin splitting", "method": {"name": "r²SCAN", "program": "dft", "known_error": "Its classing of a given order agreed with a second analysis for all 137 antiferromagnets in our tests, so it is as sure as the calculated order and structure."}, "notes": ["The values leave out spin–orbit coupling."], "caution": "The crystal's structure or ground state is in some doubt; see the notes after the results.", "structure": {"cell": {"a": 3.052, "c": 16.569}, "sites": [["Ta", "1a", 0, 0, 0], ["Ta", "2g", 0, 0, 0.205], ["Ta", "2g", 0, 0, 0.408], ["Mn", "1d", 0.5, 0.5, 0.5], ["Ru", "2h", 0.5, 0.5, 0.0969], ["Ru", "2h", 0.5, 0.5, 0.3122]], "relaxed_in": "r²SCAN", "starting_structure": "a calculated one from the Alexandria database"}, "values": {"is_altermagnet": false, "largest_spin_moment_within_a_sphere_μB": 0.13}, "ground_state": {"method": "r²SCAN", "program": "dft", "energy_above_hull_meV_per_atom": 69, "magnetic_order": "antiferromagnetic", "kind_of_order_is_decided_in_this_method": false}, "notes_on_the_results": {"notes": ["In the calculated order, spins are parallel out to 3.05 Å, and opposed in all of the Ru1–Ru1 pairs at 3.21 Å and in none of the Ru1–Ru2 pairs at 3.57 Å. An element's sites are numbered as they come in the structure. The real crystal's pattern can be another.", "It isn't an altermagnet, since a translation takes one spin's atoms to the other's, which makes the two spins' bands the same at every k-point. None of the orders that were searched is one.", "The remaining notes are on the crystal's structure and ground state.", "The magnetic order is undecided, since the lowest states are too close to rank with confidence. DFT often gives a metal weak moments that the real one lacks, so this one's may not be real."]}}